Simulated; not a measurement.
{"formula": "CePdTl", "space_group": "P-62m", "property": "altermagnetism and spin splitting", "method": {"name": "r²SCAN", "program": "dft", "known_error": "Its classing of a given order agreed with a second analysis for all 137 antiferromagnets in our tests, so it is as sure as the calculated order and structure."}, "notes": ["In the calculated order, spins are opposed in all of the Ce–Ce pairs at 3.97 Å and in none at 4.15 Å. The real crystal's pattern can be another.", "The values leave out spin–orbit coupling.", "The remaining notes are on the crystal's structure and ground state.", "r²SCAN leaves the 4f electron of trivalent Ce at the Fermi level, which can make an insulator a metal. A partly filled 4f shell has several states in r²SCAN, and a calculation can end in one that is up to 0.1 eV per atom above the lowest.", "r²SCAN can give a metal moments that are too large, or that the real one lacks, and can choose the wrong order."], "caution": "The crystal's structure or ground state is in some doubt; see the notes after the results.", "structure": {"cell": {"a": 7.914, "c": 3.966}, "sites": [["Ce", "3f", 0.4079, 0, 0], ["Pd", "1a", 0, 0, 0], ["Pd", "2d", "1/3", "2/3", 0.5], ["Tl", "3g", 0.7401, 0, 0.5]], "relaxed_in": "r²SCAN", "starting_structure": "a measured one from the Crystallography Open Database"}, "values": {"is_altermagnet": false, "largest_spin_moment_within_a_sphere_μB": 0.98}, "ground_state": {"method": "r²SCAN", "program": "dft", "energy_above_hull_meV_per_atom": 0, "magnetic_order": "antiferromagnetic", "kind_of_order_is_decided_in_this_method": false}, "notes_on_the_results": {"notes": ["It isn't an altermagnet, since a translation takes one spin's atoms to the other's, which makes the two spins' bands the same at every k-point. None of the orders that were searched is one.", "The remaining notes are on the crystal's structure and ground state.", "Learned potentials relaxed some other structures of this formula and put them higher, and DFT didn't calculate them, so one may still be lower.", "The magnetic order is undecided, since the lowest states are too close to rank with confidence.", "Spin–orbit coupling takes the ground state's density of states at the Fermi level from 0.86 to 1.25 per eV per atom. So large a change may come from a sharp peak, and is then unreliable."]}}